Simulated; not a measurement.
{"material": "amorphous Ta₅₉Y₃₅Ti₆ oxide", "nominal_atomic_percent": {"O": 67.95, "Ta": 18.91, "Ti": 1.92, "Y": 11.22}, "how_its_cells_were_made": "The learned potential PET-MAD-S 1.6 cooled 6 melts of about 100 atoms (starting temperature 3900 to 4500 K) at 87 to 99 K/ps, with its pressure corrected to DFT's, to 45% of their starting temperature, and then to 300 K in a few ps. VASP, in r²SCAN+rVV10 without spin, then relaxed each glass's atoms and volume at 0 K. Springs kept the hot anions from pairing. So fast a quench leaves more disorder than a real glass has, and the composition may really crystallise or unmix.", "cell": "Number 2 of 6. One cell's values scatter about the glass's.", "atoms_in_the_cell": {"O": 68, "Ta": 19, "Ti": 2, "Y": 11}, "structure": {"method": "A learned potential's quench, last relaxed in r²SCAN+rVV10 by our DFT code.", "cubic_cell_side_angstrom": 10.945, "positions_angstrom": {"O": [[1.0, 3.21, 2.9], [8.73, 8.42, 5.4], [8.32, 5.3, 5.03], [9.56, 6.26, 7.06], [6.49, 0.29, 1.42], [3.69, 6.98, 0.12], [9.78, 9.67, 8.14], [0.66, 7.95, 5.94], [10.35, 3.12, 4.93], [1.55, 5.42, 6.93], [4.22, 10.25, 1.43], [6.37, 6.71, 5.28], [3.02, 7.83, 2.78], [5.19, 10.65, 9.6], [7.43, 7.72, 7.69], [0.36, 0.57, 5.25], [1.04, 8.2, 8.44], [4.17, 2.99, 8.32], [8.28, 1.3, 8.32], [7.79, 2.41, 5.49], [1.73, 2.99, 9.09], [10.47, 8.37, 0.06], [7.53, 10.64, 3.77], [1.0, 9.08, 3.61], [3.29, 7.48, 5.51], [9.46, 5.12, 2.83], [5.63, 1.37, 3.98], [3.38, 4.73, 1.63], [5.98, 2.15, 10.25], [9.23, 8.26, 2.82], [8.97, 1.71, 10.91], [0.27, 0.56, 10.62], [9.81, 3.51, 8.65], [5.35, 1.27, 6.54], [7.93, 7.4, 0.95], [0.09, 0.89, 8.2], [10.81, 3.9, 0.62], [4.89, 2.46, 1.43], [5.33, 6.15, 7.44], [3.88, 4.39, 6.04], [5.59, 4.98, 10.1], [3.14, 1.41, 10.77], [3.73, 8.14, 8.49], [8.98, 2.36, 2.72], [5.94, 6.06, 1.63], [0.21, 5.9, 9.37], [3.71, 10.49, 3.64], [1.55, 2.76, 6.4], [7.29, 4.39, 7.45], [2.51, 10.73, 8.61], [9.76, 10.59, 1.9], [1.87, 9.52, 0.68], [4.49, 5.62, 3.78], [8.13, 4.39, 0.31], [6.85, 3.81, 3.18], [3.12, 5.26, 9.02], [1.15, 5.92, 3.89], [8.51, 6.04, 9.5], [3.01, 10.6, 6.2], [8.38, 10.06, 10.42], [6.81, 10.3, 7.12], [6.12, 7.46, 9.89], [3.09, 2.11, 4.44], [5.49, 10.12, 5.09], [1.38, 0.65, 2.76], [8.86, 0.08, 5.92], [6.02, 8.49, 2.87], [0.88, 6.29, 1.22]], "Ta": [[8.35, 9.21, 7.03], [7.64, 6.03, 6.74], [9.81, 4.65, 10.03], [2.29, 9.94, 2.39], [5.63, 10.26, 2.99], [4.56, 6.65, 9.17], [8.51, 3.61, 4.09], [1.15, 2.14, 4.57], [0.36, 6.7, 7.52], [4.98, 0.63, 0.2], [0.31, 4.99, 2.34], [4.55, 6.14, 5.61], [4.1, 6.43, 1.91], [9.38, 0.46, 9.59], [9.12, 9.0, 0.99], [6.98, 0.53, 5.42], [7.1, 6.07, 10.79], [1.68, 1.14, 9.52], [2.68, 3.91, 7.55]], "Ti": [[1.72, 7.53, 4.4], [4.08, 0.65, 5.17]], "Y": [[7.63, 6.89, 3.27], [3.93, 3.6, 10.59], [7.26, 2.53, 1.23], [1.51, 7.65, 10.53], [4.61, 9.94, 7.68], [9.82, 2.12, 6.84], [1.02, 9.99, 7.1], [9.76, 9.96, 4.03], [4.61, 3.36, 3.31], [10.67, 1.68, 1.51], [6.31, 2.56, 8.14]]}}, "density": {"method": "The volume that VASP's r²SCAN+rVV10 gave after the learned potential's quench.", "known_error": "It was 4% from the measured density (root mean square) in 45 oxide glasses and dense films.", "g_per_cm3": 7.09}, "thermal_conductivity": {"method": "Calculated by the harmonic theory of Allen and Feldman, in r²SCAN+rVV10 without spin, by our plane-wave PAW DFT code. That relaxed the cell's atoms again at its volume, to 0.003 eV/Å, and found its force constants by perturbation theory, at 500 eV and Γ. They were interpolated to 4×4×4 wavevectors, with the long-ranged forces of the Born charges. A mode's diffusivity sums its couplings to the others by the heat flux, and we gave that sum's delta function a Gaussian's standard deviation of 1.1 meV, which is four spacings of the lower half of the modes. The modes have Bose–Einstein statistics, and the structure is frozen at every temperature. Anharmonicity, the long free paths of sound waves, any electrons' heat and a film's interfaces are left out.", "known_error": "It usually reads low, and it failed its check on films. For about 55 bulk oxide glasses at room temperature, it gave a median 0.8 of the measured value, and 0.65 to 1.1 for eight in ten. About a quarter of those were measured as diffusivities, which we multiplied by our own heat capacities. For 19 oxide and nitride films the median was 0.8 too, but that range was 0.5 to 1.6, and it predicted the changes between one laboratory's films no better than assuming none. In–Zn and In–Ga–Zn oxides read 0.45 to 0.75, and no oxide of Hf or Zr could be checked. Other temperatures are nearly unchecked, and the cold values can be much lower still, as Si₃N₄'s was at 100 K.", "cautions": ["Some of these results are doubtful; see the notes after them."], "at_300_k_w_per_m_k": 0.812, "along_x_y_and_z_at_300_k_w_per_m_k": [0.818, 0.737, 0.88], "by_temperature_w_per_m_k": {"100 K": 0.42, "150 K": 0.57, "200 K": 0.678, "250 K": 0.755, "300 K": 0.812, "400 K": 0.883, "500 K": 0.923, "600 K": 0.948}, "notes_on_the_results": {"cautions": ["In this cell, some interpolated modes away from Γ are imaginary, and are left out."]}}, "dielectric_response": {"method": "Perturbation theory in r²SCAN+rVV10 by our DFT code, on a shifted 2×2×2 mesh, with the ions' part from the harmonic modes at Γ. One soft mode can dominate that part in a cell.", "known_error": "These weren't themselves checked against measurements. In 356 oxide cells both constants were a median 2% above those of a method in VASP, whose static constant erred by about 25% against measured oxides. That one was 1.6 to 1.8 times too high for five of nine films with much La or Zr, and only 0.4 to 0.6 of the four highest measured constants, those of Nb₂O₅, SrTa₂O₆, LaLuO₃ and a bismuth borate.", "electronic_dielectric_constant": 4.31, "static_dielectric_constant": 21.5, "mean_born_charges_e": {"O": -2.42, "Ta": 5.77, "Ti": 4.72, "Y": 4.16}}, "run_times": ["r²SCAN+rVV10 relaxation, perturbation theory with a field and Allen–Feldman sums in our DFT code (100 atoms): 551 s on 16 vCPUs (AMD EPYC)."]}